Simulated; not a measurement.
{"formula": "C12H10N10Zn", "space_group": "P-1", "property": "spin–orbit splittings at the band edges", "method": {"name": "r²SCAN with spin–orbit coupling", "program": "dft", "known_error": "In our tests on 11 semiconductors with no atom heavier than tellurium, r²SCAN's split-off energies were typically 5% under the measured ones (in Carrier and Wei, arXiv:cond-mat/0403409), while its gaps are usually too narrow, and its spin splittings have had only one test against measurement (Sakano et al., arXiv:1205.3005)."}, "notes": ["The bands, and so the gap, were made self-consistent with spin–orbit coupling, with no atom moved.", "The crystal has an inversion, which with time reversal keeps every level twofold, so no band's spins are split.", "Coordinates of k are in the reciprocal axes of the conventional cell.", "The remaining notes are on the crystal's structure and ground state.", "r²SCAN makes azides too stable beside N₂. So an azide can seem stable though the real one would release energy by giving off N₂.", "In a crystal of molecules, the gap in r²SCAN+rVV10 was typically 35 to 45% narrower than by G₀W₀ in our tests."], "values": {"r²SCAN_gap_without_the_coupling_eV": 3.42, "r²SCAN_gap_with_the_coupling_eV": 3.42, "valence_top_at": "zone-boundary point k = (0.5, 0, 0)", "conduction_bottom_at": "near k = (0.33, 0.42, −0.25)", "valence_spin_splitting_meV": 0, "valence_spin_splitting_coefficient_α_eV_Å": 0, "conduction_spin_splitting_meV": 0, "conduction_spin_splitting_coefficient_α_eV_Å": 0}, "structure": {"cell": {"a": 7.106, "b": 8.894, "c": 11.284, "alpha": 92.88, "beta": 104.25, "gamma": 100.29}, "sites": [["Zn", "2i", 0.2029, 0.3529, 0.2093], ["C", "2i", 0.1715, 0.24, 0.5243], ["C", "2i", 0.1803, 0.3262, 0.6321], ["C", "2i", 0.2366, 0.29, 0.9572], ["C", "2i", 0.2414, 0.1037, 0.5272], ["C", "2i", 0.25, 0.5345, 0.9931], ["C", "2i", 0.263, 0.275, 0.7441], ["C", "2i", 0.2683, 0.5111, 0.8766], ["C", "2i", 0.3244, 0.0558, 0.6403], ["C", "2i", 0.3259, 0.7908, 0.5592], ["C", "2i", 0.3382, 0.1412, 0.7497], ["C", "2i", 0.4362, 0.6845, 0.5995], ["C", "2i", 0.4525, 0.1149, 0.2666], ["N", "2i", 0.04, 0.7984, 0.7994], ["N", "2i", 0.1479, 0.86, 0.8944], ["N", "2i", 0.1957, 0.7854, 0.2516], ["N", "2i", 0.2139, 0.6641, 0.2783], ["N", "2i", 0.2337, 0.5418, 0.3134], ["N", "2i", 0.2297, 0.3953, 0.0421], ["N", "2i", 0.261, 0.3557, 0.8552], ["N", "2i", 0.2582, 0.9227, 0.9838], ["N", "2i", 0.3973, 0.9174, 0.6449], ["N", "2i", 0.426, 0.2553, 0.2922], ["H", "2i", 0.1054, 0.2774, 0.4365], ["H", "2i", 0.1172, 0.4287, 0.6295], ["H", "2i", 0.2225, 0.1681, 0.9655], ["H", "2i", 0.2054, 0.7892, 0.4799], ["H", "2i", 0.2323, 0.0368, 0.4422], ["H", "2i", 0.251, 0.6405, 0.0443], ["H", "2i", 0.2877, 0.5894, 0.8088], ["H", "2i", 0.3654, 0.0343, 0.1897], ["H", "2i", 0.4042, 0.1032, 0.8375], ["H", "2i", 0.428, 0.5711, 0.558]], "relaxed_in": "r²SCAN+rVV10", "starting_structure": "a measured one from the Crystallography Open Database"}, "ground_state": {"method": "r²SCAN+rVV10", "program": "dft", "energy_above_hull_meV_per_atom": 275, "magnetic_order": "none"}, "notes_on_the_results": {"notes": ["Without the coupling, neither edge is a threefold level that lies clear of the other bands, so no split-off energy is given.", "The remaining notes are on the crystal's structure and ground state.", "Its volume ends 6% smaller than in the measured structure from which it began. The calculation leaves out thermal and zero-point expansion."]}, "run_times": {"this_property": ["r²SCAN single point, 2 runs (66 atoms): 19 s (18 k-points) and 25 s (72 k-points) on 16 vCPUs.", "r²SCAN single point with band energies, 3 runs (66 atoms, 18 k-points): from 21 s (bands at 60 k-points) to 37 s (bands at 96 k-points) on 16 vCPUs, summing to 90 s.", "r²SCAN+SOC single point with band energies (66 atoms, 18 k-points, with a search for the band edges over many further k-points): 50 s on 16 vCPUs (Intel Xeon).", "Together these used 49 vCPU-minutes."]}}